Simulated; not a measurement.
{"formula": "NaNpMo2O8", "space_group": "I-4", "property": "Mössbauer parameters", "of": {"nucleus": "237Np"}, "method": {"name": "r²SCAN", "program": "dft", "known_error": "In our tests its isomer shifts missed 6 measured ones by 6 mm/s on average, of a range of 92."}, "notes": ["The parameters are for atoms at rest. They are calculated with harder PAW data than usual. Velocities are for the γ ray of 59.54 keV. They are calculated without the U, on the structure and in the magnetic order that r²SCAN+U gave. The coupling is eQVzz, for the ground level's tabulated quadrupole moment Q of +3886 mb (Stone, IAEA, INDC(NDS)-0833, 2021).", "The isomer shift is against NpAl₂, from the density at the nucleus by a straight line that is fitted to the measured shifts of 6 sites. So few sites, of which only one is in a metal, make the known error itself unsure. The one of Np(VI) was missed by 16 mm/s when it was left out of the fit. We haven't compared this nucleus's calculated couplings with measured ones.", "Spin–orbit coupling is left out, which can move the gradients at and beside Np. In our tests it moved some heavy elements' by next to nothing, and Bi's in Bi₂Se₃ by over half.", "The gradients are those of the magnetic state, whose order, uneven filling of the orbitals or slight distortion can give a site a gradient or an asymmetry that the structure's symmetry forbids.", "The remaining notes are on the crystal's structure and ground state.", "The ground state's moments on neptunium are the spins alone, without the orbital moments that spin–orbit coupling brings. The real moments on neptunium, and their order, may be quite different, or they may vanish.", "With spin–orbit coupling a gap in r²SCAN+U is usually too narrow, so it needn't be nearer the real one than the gap without.", "r²SCAN+U can choose the wrong magnetic order, or give one to a crystal that really has none."], "caution": "The crystal's structure or ground state is in some doubt; see the notes after the results.", "structure": {"cell": {"a": 5.297, "c": 11.482}, "sites": [["Na", "2a", 0, 0, 0], ["Np", "2c", 0, 0.5, 0.25], ["Mo", "2b", 0, 0, 0.5], ["Mo", "2d", 0, 0.5, 0.75], ["O", "8g", 0.1444, 0.2373, 0.4129], ["O", "8g", 0.1534, 0.74, 0.8323]], "relaxed_in": "r²SCAN+U (U = 1 eV on Np and 2.7 eV on Mo)", "starting_structure": "a calculated one from the Open Quantum Materials Database"}, "values": {"sites": {"Np": {"isomer_shift_mm_per_s": 28, "quadrupole_coupling_mm_per_s": null}}}, "ground_state": {"method": "r²SCAN+U", "program": "dft", "energy_above_hull_meV_per_atom": 3, "magnetic_order": "ferromagnetic"}, "notes_on_the_results": {"notes": ["At Np the calculation gives a quadrupole coupling eQVzz of −34.23 mm/s, from Vzz = −17.5 along c and η = 0.35, with Vzz in 10²¹ V/m².", "No quadrupole coupling is given as a value, since the f shell may be partly filled, and this calculation can't be relied on for which of its orbitals are filled.", "No hyperfine field is given, since at Np it usually comes mostly from the 5f electrons' orbital moment, which needs spin–orbit coupling.", "The remaining notes are on the crystal's structure and ground state.", "An order of the f orbitals strains the crystal by up to 0.4% and shifts atoms by up to 0.02 Å, which is averaged out in the structure that is given.", "The electrons with a U may settle in several states, and this is the lowest that a search found in this cell."]}, "run_times": {"this_property": ["r²SCAN single point (12 atoms, 60 k-points, spin-polarised): 63 s on 4 vCPUs (Intel Xeon).", "r²SCAN single point (12 atoms, 245 k-points, spin-polarised): 30 s on 16 vCPUs (Intel Xeon).", "r²SCAN single point with electric field gradients (12 atoms, 245 k-points, spin-polarised, 800 eV cutoff): 50 s on 16 vCPUs (AMD EPYC).", "Together these used 26 vCPU-minutes."]}}